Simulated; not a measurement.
{"formula": "BAs", "space_group": "F-43m", "property": "the band gap in LAK, TASK, mTASK or HLE17, semilocal stand-ins for a hybrid", "method": {"name": "a meta-GGA made for gaps, starting from the crystal as relaxed in r²SCAN", "program": "VASP 6.6.1", "settings": {"functional": "HLE17"}, "run_in": "HLE17", "in_general": "Each meta-GGA is self-consistent on the ground state's structure and magnetic order, without spin–orbit coupling. In our tests against measured gaps, mean errors for s–p semiconductors and wide-gap insulators were: TASK +0.1 and −0.5 eV, mTASK +0.4 and +0.5, LAK −0.2 and −2.4, HLE17 −0.3 and −1.7, and r²SCAN −0.6 and −2.5. All were low for oxides with empty d shells, and TASK averaged −0.7 in oxides and fluorides. VASP gives the levels, and our own scripts find the band edges. Any check in GPAW calls Libxc through a wrapper of our own for LAK and HLE17, and makes some of its PAW files afresh.", "caveats": ["HLE17's authors scaled its exchange and correlation empirically, partly to match semiconductors' measured band gaps, and this crystal may have been among those used."]}, "structure": {"cell": {"a": 4.784}, "sites": [["B", "4a", 0, 0, 0], ["As", "4c", 0.25, 0.25, 0.25]], "relaxed_in": "r²SCAN", "starting_structure": "a measured one from the Crystallography Open Database"}, "values": {"band_gap_in_HLE17_in_eV": 1.95, "excess_of_the_least_direct_gap_over_the_band_gap_in_HLE17_in_eV": 1.78}, "notes_on_the_results": {"notes": ["Band gap in HLE17, by VASP, on the structure that r²SCAN gave: 1.95 eV, indirect, from Γ to a point near k = (0.78, 0, 0). The least direct gap is 3.74 eV, at Γ. Here k is in the reciprocal axes of the conventional cell.", "Band gap in r²SCAN itself, by our DFT code in the ground state: 1.38 eV, indirect, from Γ to a point near k = (0.78, 0, 0)."]}, "run_times": {"this_calculation": ["VASP, HLE17 ground state and band-edge search (2 atoms, 7×7×7 k-mesh): 27 s on 16 vCPUs (AMD EPYC)."]}}